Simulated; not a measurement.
{"formula": "MgCdTe2", "space_group": "Cm", "property": "doping limits", "method": {"name": "r²SCAN+rVV10 supercells of the charged native defects, at one k-point, corrected for their size, and set against HSE06's band edges", "program": "VASP 6.6.1, with our DFT code for the band edges and the permittivity, and pydefect 0.10.1 for the correction", "known_error": "Where two crystals' limits differed by 0.75 eV or more, the one with the lower value had reached the higher measured carrier density in 26 of 26 p-type pairs, mostly against three oxides, and 36 of 47 n-type ones, and in wide gaps the limits can be too hopeful by 0.7 eV or more."}, "notes": ["A limit is the Fermi level at which the first of these native defects costs nothing, and says nothing of whether a dopant dissolves or is shallow.", "The remaining notes are on the crystal's structure and ground state.", "The gap in r²SCAN+rVV10 is typically 20 to 30% too narrow, by our tests.", "With spin–orbit coupling a gap in r²SCAN+rVV10 is usually too narrow, so it needn't be nearer the real one than the gap without."], "caution": "Some of these results are doubtful; see the notes after them.", "structure": {"cell": {"a": 15.197, "b": 4.586, "c": 7.92, "beta": 100.07}, "sites": [["Mg", "2a", 0, 0, 0], ["Mg", "2a", 0.2507, 0, 0.7508], ["Cd", "2a", 0.5011, 0, 0.5003], ["Cd", "2a", 0.7504, 0, 0.2471], ["Te", "2a", 0.065, 0, 0.6922], ["Te", "2a", 0.3123, 0, 0.4398], ["Te", "2a", 0.5613, 0, 0.1826], ["Te", "2a", 0.814, 0, 0.9322]], "relaxed_in": "r²SCAN+rVV10", "starting_structure": "a calculated one from the Alexandria database"}, "values": {"host_band_gap_eV": 2.39, "p_type_limit_above_valence_band_eV": 0.1, "n_type_limit_below_conduction_band_eV": 0.05, "growth_for_these_limits": "the best for each doping"}, "ground_state": {"method": "r²SCAN+rVV10", "program": "our DFT code", "energy_above_hull_meV_per_atom": 2, "magnetic_order": "none"}, "notes_on_the_results": {"notes": ["The limits are from vacancies of Mg, Cd and Te; interstitial Mg, Cd and Te; the antisites Te on Mg, Te on Cd, Mg on Te and Cd on Te. Of the sites of Te, only three were calculated. Net charges are in brackets, with any spin. With its electrons paired, each is taken at its usual charges, or, if it has none, at growing charges of both signs, up to one that is too great for it, and beyond 4 only as far as its ions' full charges lead. Unpaired electrons are tried where one of those states has a level for them. A listed state needn't be the defect's stable one anywhere in the gap, and at a high charge may include carriers that the host traps beside it. The supercell has 48 atoms, and its images lie 12.1 Å apart. There, at one mean-value k-point, away from Γ, VASP relaxed 92 defect structures with PBEsol, and then, with r²SCAN+rVV10, each defect's best at each charge that it held. A relaxation stops, often at its first step in the second functional, once it is predicted to gain under 4 meV more in the first or 8 meV in the second, and that gain is counted. One that runs out of steps may have up to 50 meV left. The size correction (after Kumagai and Oba) uses a static permittivity of 8.6 to 8.7 by axis.", "Aligned by the mean electrostatic potential, HSE06's valence-band top lies 0.25 eV below r²SCAN+rVV10's, and its conduction-band bottom 0.10 eV above r²SCAN+rVV10's, whose gap is 2.04 eV with the supercell's settings. These values leave out spin–orbit coupling, which narrows the ground state's gap by 0.25 eV. The chemical potentials are bounded by the crystal's competing phases, calculated in our DFT code with r²SCAN+rVV10 at 0 K. Any lower form of its own formula is ignored. These energies put the crystal 2 meV per atom above its competing phases of other formulas, which is within the functional's error, so it is taken as level with them, which narrows the chemical potentials' range or fixes them.", "p-type limit: 0.10 eV, counted from the valence-band top into the gap. With the Fermi level there, interstitial Mg (2+) costs nothing. By HSE06's edges that is too near the edge to tell whether p-type doping is hindered. This is with chemical potentials, counted from the elements at 0 K, of −1.97 eV for Mg, −0.95 eV for Cd and −0.09 eV for Te, in equilibrium with solid CdTe from the Materials Project, solid MgTe from the Materials Project and solid MgTe₂ from the Materials Project.", "In that growth, with the Fermi level at the valence-band top, the formation energies, in the order in which the donors would pin it, are −0.20 eV for interstitial Mg (2+), 0.02 eV for interstitial Cd (2+), 0.72 eV for Te on Mg (2+), 0.76 eV for Te on Cd (2+), 0.88 eV for the Te vacancy (2+), 2.61 eV for Mg on Te (4+), 2.61 eV for Cd on Te (4+), 2.37 eV for Cd on Te (3+, spin 1/2), 2.78 eV for Mg on Te (3+, spin 1/2), 1.01 eV for Te on Mg (+, spin 1/2), 2.07 eV for Cd on Te (2+), 1.09 eV for Te on Cd (+, spin 1/2), 2.95 eV for Mg on Te (2+), 1.63 eV for interstitial Cd (+, spin 1/2), 3.12 eV for Cd on Te (+, spin 1/2) and 3.97 eV for Mg on Te (+, spin 1/2). Where a defect costs more at a greater charge, by these energies it never takes that charge with the Fermi level in the gap. Interstitial Mg (2+) has 4 Te at 2.80 Å and 4 Cd at 3.40 Å.", "n-type limit: 0.05 eV, counted from the conduction-band bottom into the gap. With the Fermi level there, the Mg vacancy (2−) costs nothing. By HSE06's edges that is too near the edge to tell whether n-type doping is hindered. This is with chemical potentials, counted from the elements at 0 K, of −1.03 eV for Mg, 0.00 eV for Cd and −1.03 eV for Te, in equilibrium with elemental Cd, solid CdTe from the Materials Project and solid MgTe from the Materials Project.", "In that growth, with the Fermi level at the conduction-band bottom, the formation energies, in the order in which the acceptors would pin it, are −0.11 eV for the Mg vacancy (2−), −0.07 eV for the Cd vacancy (2−), 1.26 eV for the Te vacancy (2−), 2.00 eV for the Te vacancy (3−, spin 1/2), 3.25 eV for Cd on Te (4−), 2.68 eV for Cd on Te (3−, spin 1/2), 1.95 eV for Cd on Te (2−), 4.20 eV for Mg on Te (4−), 3.40 eV for Mg on Te (3−, spin 1/2), 2.93 eV for Mg on Te (2−), 1.56 eV for the Mg vacancy (−, spin 1/2), 3.26 eV for interstitial Te (2−), 1.64 eV for the Cd vacancy (−, spin 1/2), 1.67 eV for the Te vacancy (−, spin 1/2), 2.21 eV for Cd on Te (−, spin 1/2), 3.08 eV for Mg on Te (−, spin 1/2) and 3.59 eV for interstitial Te (−, spin 1/2). Where a defect costs more at a greater charge, by these energies it never takes that charge with the Fermi level in the gap. For a lower form of interstitial Te (2−) there is only a rough estimate from PBEsol, by which it would pin the Fermi level later. Around the Mg vacancy (2−), its 4 nearest Te (at first 2.78 Å away) move about 0.2 Å inwards.", "Te on Mg (4+), Te on Mg (3+), Te on Cd (4+) and Te on Cd (3+) are left out, since each doesn't hold that charge here, and takes electrons from the valence band or from distant atoms. Whether a defect holds a charge was tested only in PBEsol or r²SCAN, so a state that is left out might be held with the Fermi level between r²SCAN's band edge and HSE06's. The p-type limit lies beyond r²SCAN's own band edge, so such a state could pin the Fermi level sooner. A hole or an electron in a wide orbital that is made of a band's own states is taken to move with that band's edge from r²SCAN to HSE06. The formation energies above include that change, which is 0.25 eV for the Mg vacancy (−, spin 1/2) and 0.25 eV for the Cd vacancy (−, spin 1/2)."]}, "run_times": {"this_property": ["Our DFT code, r²SCAN single point, 2 runs (8 atoms): 9 s (36 k-points) and 25 s (128 k-points) on 4 vCPUs.", "Our DFT code, r²SCAN single point with band energies (8 atoms, 36 k-points, bands at 100 k-points): 13 s on 16 vCPUs (AMD EPYC).", "Our DFT code, r²SCAN single point with band energies, 4 runs (8 atoms): from 8 s (36 k-points, bands at 10 k-points) to 24 s (80 k-points, bands at 4 k-points) on 4 vCPUs (AMD EPYC), summing to 51 s.", "Our DFT code, HSE06 single point with band energies (8 atoms, 36 k-points, bands at 1 k-point): 64 s on 16 vCPUs (AMD EPYC).", "Our DFT code, r²SCAN DFPT Γ-point phonons, permittivity and Born charges with their ground state (8 atoms, 72 k-points, further k-points of its own for the field's response): 1.8 min on 16 vCPUs (AMD EPYC).", "pydefect, finite-size charge corrections, 125 runs: 1 to 3 s each on 4 vCPUs (AMD EPYC), summing to 4.8 min.", "Its runs, timed or not, include those on the perfect crystal, and any on an element, but not those behind its hull of competing phases."]}}